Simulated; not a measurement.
{"material": "amorphous SiO₂/largely crystalline HfO₂ with an oxide layer of 75% Al and 25% W", "family": "dipole layers between amorphous silica and largely crystalline hafnia", "design": {"dopant": "W", "codopant": "Al", "share": 75}, "added_cations_1e14_per_cm2": {"Al": 5.44, "W": 1.81}, "method": "Learned potentials made this structure. NEP89 quenched the two films, and PET-MAD relaxed them, and then, with every mass set to 25 u, melted the middle of the stack at 5000 K, held it at 3200 K for 4.5 ps, cooled it to 1400 K in 9 ps and then to 100 K, and relaxed it. r²SCAN at 500 eV (PAW, Γ point, dipole correction) then relaxed it for up to 12 steps, towards 0.12 eV/Å. Atoms tagged 0 stayed where the potentials put them, and those tagged 2 moved as one body. The undoped stacks' and crystalline oxides' values were calculated beforehand in the DFT code, with the same PAW files. A threshold shift is the vacuum step of a blank, which is the same stack with a layer of HfO₂, less this stack's.", "check_against_measurements": "This method missed its check: for six elements, differences between mean shifts were 0.32 V off, where 0.25 was allowed and predicting no change gives 0.44. That supports a large change's direction, and not its size. The other quantities are unchecked. Measured with Al alone, in other stacks: +40 mV for each 10¹⁴/cm² (Suarez-Segovia et al., IEEE Electron Device Letters), and +0.12 V for 0.56 nm of its oxide (Zheng et al., IEEE Transactions on Electron Devices, 2022). No measured shift was compared for W.", "limits": "There is no silicon channel, gate metal or fixed charge, and the layer was put at the interface by hand. The potentials have no explicit long-range electrostatics. PET-MAD's energies favour large dipoles more than r²SCAN's do, so it probably exaggerates differences between layers. The slab's free faces can set its gap. The melt's height is fixed by an assumed volume for each oxide, which the added thickness mostly repeats.", "note": "This is one small glass. Its step scatters from glass to glass by 0.6 to 1.2 V, depending on the layer, so only the mean of many is a prediction. A state's shares are as the DFT code divides it among the atoms, and another division would give other shares.", "zero_of_the_shifts": "The blank only adds HfO₂ to HfO₂, which should shift nothing, yet its vacuum step lies 0.26 ± 0.05 V from that of the stack with no layer, for an unknown cause. So the zero of these shifts is unsure by about that much, and those from the blank were mostly more negative than the measured ones.", "threshold_shift_of_all_cells_V": {"mean": 0.065, "standard_error": 0.077, "cells": 125, "mean_from_the_stack_with_no_layer": 0.329}, "r2SCAN": {"vacuum_step_hafnia_less_silica_eV": -1.176, "slab_gap_eV": 3.788, "highest_filled_state_shares": {"O": 0.95, "Si": 0.0, "Hf": 0.04, "Al": 0.01, "W": 0.0}, "lowest_empty_state_shares": {"O": 0.41, "Si": 0.01, "Hf": 0.03, "Al": 0.01, "W": 0.54}, "threshold_shift_V": -0.242, "largest_force_left_eV_per_angstrom": 0.624, "dopants": {"Al": {"effective_coordination_number": 4.06, "oxygen_bond_angstrom": 1.788, "share_of_its_oxygens_on_Si": 0.26, "share_of_its_oxygens_on_Hf": 0.63}, "W": {"effective_coordination_number": 4.55, "oxygen_bond_angstrom": 1.818, "share_of_its_oxygens_on_Si": 0.22, "share_of_its_oxygens_on_Hf": 0.44}}, "Si_O_Si_bridges": 44, "oxygens_on_one_Si": 8, "O_O_bonds": 0}, "structure_from_the_learned_potentials": {"cell_angstrom": [10.5, 10.5, 29.0], "elements": "O O O O O O Si O O O O O Si Si O O Si O O Si O O Si Si O O O Si O Si Si O O O O O Si O O O Si O O Si Si Si O Si Si Si Si Si O O Si Si O O O O O Si O O Si O O O O O O O Hf O Hf Hf O Hf Hf Hf O Hf O O O O O O O Hf Hf O Hf Hf O O O O Hf O O O Hf O O O O Hf O O O O O Hf O O O Hf Hf Hf O Hf O O O Hf Hf O O O O O O O O O O Hf Hf O O O Hf O Al O O O W O Al O O O Al O Al O O O O O O Al O W Al", "tags": "11011101000011110100001111110101011001101010001011111001111110011000000121112121222212212121211121221121211211122111211112222122112212222121112211111111111111111111111", "positions_angstrom": [[10.37, 3.466, 10.982], [3.21, 8.776, 14.718], [5.738, 10.232, 6.304], [4.15, 3.728, 14.818], [5.066, 2.657, 11.891], [4.414, 2.852, 9.455], [6.43, 6.566, 7.532], [2.638, 3.746, 11.268], [1.25, 0.537, 7.417], [0.655, 1.933, 5.296], [3.642, 8.702, 6.742], [6.142, 5.999, 9.054], [7.604, 4.546, 13.05], [5.043, 6.616, 10.02], [10.088, 1.215, 9.034], [6.223, 10.408, 11.782], [0.728, 7.141, 7.933], [2.156, 1.768, 9.507], [9.621, 7.134, 5.386], [8.644, 1.46, 8.271], [10.139, 5.967, 7.69], [3.02, 0.403, 5.624], [4.816, 5.193, 14.534], [0.184, 0.492, 12.264], [7.631, 8.351, 12.599], [9.292, 1.235, 11.737], [10.085, 7.477, 11.733], [4.225, 3.668, 10.883], [0.461, 9.756, 5.191], [6.181, 8.787, 12.03], [0.999, 1.764, 8.453], [4.596, 5.268, 10.849], [2.16, 6.698, 7.28], [1.031, 7.57, 9.572], [7.819, 3.573, 11.764], [4.944, 6.432, 6.817], [1.363, 0.512, 5.8], [8.099, 2.421, 9.514], [0.094, 0.017, 13.789], [7.773, 0.113, 8.045], [3.724, 1.359, 9.424], [8.379, 9.39, 5.874], [8.433, 5.89, 12.851], [7.14, 9.61, 6.931], [4.124, 10.233, 6.681], [3.674, 7.267, 7.452], [4.519, 0.718, 13.543], [10.28, 2.947, 6.281], [0.923, 8.156, 11.136], [8.962, 7.419, 12.911], [3.42, 7.792, 13.342], [8.902, 2.637, 10.965], [1.137, 4.087, 13.314], [0.056, 8.493, 7.337], [9.87, 8.713, 5.884], [4.979, 0.994, 12.042], [0.681, 9.774, 11.27], [2.263, 7.832, 12.167], [6.095, 4.983, 13.52], [9.649, 7.774, 14.295], [1.327, 1.669, 12.227], [9.252, 5.818, 6.334], [8.962, 2.128, 6.819], [5.801, 7.785, 10.819], [1.236, 3.233, 11.869], [9.746, 4.379, 5.69], [3.961, 7.389, 9.048], [6.796, 8.162, 7.595], [7.65, 5.815, 6.739], [4.055, 0.388, 8.175], [0.745, 3.134, 7.597], [3.999, 0.573, 10.802], [5.092, 6.664, 22.279], [7.814, 4.604, 16.91], [4.956, 0.145, 18.253], [8.7, 5.661, 18.472], [5.091, 2.78, 23.752], [6.655, 8.046, 19.66], [3.341, 4.076, 23.382], [6.589, 7.537, 16.413], [1.592, 2.78, 23.754], [6.842, 9.327, 23.38], [10.342, 0.297, 21.994], [6.841, 2.826, 21.798], [6.616, 6.408, 18.321], [5.094, 8.032, 23.75], [5.091, 10.472, 23.804], [1.5, 9.438, 19.366], [3.339, 2.825, 21.797], [1.545, 5.896, 18.073], [3.341, 9.326, 23.38], [3.509, 9.172, 17.684], [6.839, 4.076, 23.382], [10.169, 2.796, 19.595], [4.989, 9.38, 19.866], [10.28, 6.995, 18.329], [3.341, 0.298, 21.99], [6.587, 2.448, 15.772], [8.589, 6.662, 22.28], [10.345, 8.077, 21.794], [8.732, 9.427, 19.297], [1.559, 2.175, 20.186], [10.342, 9.324, 23.381], [0.08, 4.497, 18.52], [3.342, 5.549, 21.993], [3.156, 1.181, 18.45], [8.602, 1.559, 20.204], [1.591, 6.662, 22.278], [9.564, 9.645, 16.459], [8.49, 7.08, 16.597], [6.763, 1.016, 18.254], [8.592, 8.031, 23.751], [8.591, 10.473, 23.809], [6.928, 2.697, 19.607], [2.866, 4.558, 18.987], [4.614, 0.706, 16.16], [10.342, 2.824, 21.8], [8.707, 0.396, 17.897], [10.332, 8.337, 19.774], [3.474, 2.789, 19.663], [6.03, 8.926, 15.193], [5.092, 1.413, 22.279], [3.342, 8.075, 21.795], [1.591, 5.222, 23.805], [5.091, 5.222, 23.807], [4.796, 5.21, 18.238], [1.591, 1.412, 22.282], [8.593, 2.782, 23.755], [8.559, 2.542, 17.919], [5.417, 4.106, 19.764], [8.588, 5.222, 23.808], [6.84, 5.548, 21.992], [1.642, 6.923, 20.071], [6.845, 8.077, 21.794], [1.591, 8.031, 23.749], [6.844, 0.3, 21.992], [1.592, 10.472, 23.807], [3.35, 8.143, 19.577], [10.34, 4.076, 23.384], [1.174, 7.5, 16.396], [4.984, 6.872, 20.135], [8.496, 6.976, 20.135], [8.593, 1.414, 22.283], [10.339, 5.548, 21.994], [1.661, 0.298, 18.198], [8.371, 4.191, 19.815], [1.524, 10.291, 16.469], [4.661, 3.292, 17.507], [8.219, 3.082, 16.016], [0.083, 1.12, 18.359], [0.125, 0.394, 15.478], [3.424, 6.765, 18.026], [6.425, 8.955, 17.834], [5.318, 5.886, 15.969], [4.727, 10.02, 14.794], [8.261, 3.689, 14.255], [2.402, 8.762, 16.329], [9.241, 1.514, 15.824], [10.14, 4.117, 15.758], [3.75, 6.262, 13.829], [2.132, 4.855, 16.31], [5.131, 1.57, 20.102], [4.814, 8.541, 12.925], [4.796, 2.486, 15.947], [1.378, 2.098, 15.427], [1.239, 3.813, 15.148], [9.924, 7.94, 16.001]]}, "structure_after_r2SCAN": {"cell_angstrom": [10.5, 10.5, 29.0], "elements": "O O O O O O Si O O O O O Si Si O O Si O O Si O O Si Si O O O Si O Si Si O O O O O Si O O O Si O O Si Si Si O Si Si Si Si Si O O Si Si O O O O O Si O O Si O O O O O O O Hf O Hf Hf O Hf Hf Hf O Hf O O O O O O O Hf Hf O Hf Hf O O O O Hf O O O Hf O O O O Hf O O O O O Hf O O O Hf Hf Hf O Hf O O O Hf Hf O O O O O O O O O O Hf Hf O O O Hf O Al O O O W O Al O O O Al O Al O O O O O O Al O W Al", "tags": "11011101000011110100001111110101011001101010001011111001111110011000000121112121222212212121211121221121211211122111211112222122112212222121112211111111111111111111111", "positions_angstrom": [[10.223, 3.51, 10.829], [2.763, 8.677, 14.552], [5.738, 10.232, 6.304], [3.784, 3.662, 14.582], [4.925, 2.635, 11.894], [4.345, 2.861, 9.449], [6.43, 6.566, 7.532], [2.502, 3.71, 11.267], [1.25, 0.537, 7.417], [0.655, 1.933, 5.296], [3.642, 8.702, 6.742], [6.142, 5.999, 9.054], [7.309, 4.55, 12.927], [5.019, 6.59, 10.017], [10.075, 1.236, 9.033], [6.034, 10.381, 11.958], [0.728, 7.141, 7.933], [2.132, 1.752, 9.514], [9.621, 7.134, 5.386], [8.644, 1.46, 8.271], [10.139, 5.967, 7.69], [3.02, 0.403, 5.624], [4.425, 5.121, 14.313], [-0.151, 0.504, 12.084], [7.334, 8.308, 12.798], [9.006, 1.344, 11.6], [9.708, 7.529, 11.658], [4.096, 3.655, 10.877], [0.461, 9.756, 5.191], [5.933, 8.75, 12.115], [0.999, 1.764, 8.453], [4.496, 5.242, 10.798], [2.16, 6.698, 7.28], [0.87, 7.524, 9.562], [7.615, 3.761, 11.53], [4.944, 6.432, 6.817], [1.363, 0.512, 5.8], [8.009, 2.489, 9.373], [-0.374, -0.046, 13.558], [7.773, 0.113, 8.045], [3.695, 1.357, 9.402], [8.379, 9.39, 5.874], [8.207, 5.869, 12.964], [7.14, 9.61, 6.931], [4.124, 10.233, 6.681], [3.674, 7.267, 7.452], [4.091, 0.728, 13.465], [10.28, 2.947, 6.281], [0.581, 8.159, 11.064], [8.706, 7.408, 12.945], [3.051, 7.727, 13.175], [8.719, 2.768, 10.838], [0.796, 4.026, 13.185], [0.056, 8.493, 7.337], [9.87, 8.713, 5.884], [4.788, 0.98, 12.058], [0.348, 9.781, 11.101], [1.868, 7.806, 12.072], [5.789, 4.994, 13.384], [9.496, 7.753, 14.287], [1.048, 1.627, 12.094], [9.252, 5.818, 6.334], [8.962, 2.128, 6.819], [5.772, 7.73, 10.86], [1.043, 3.204, 11.762], [9.746, 4.379, 5.69], [3.961, 7.389, 9.048], [6.796, 8.162, 7.595], [7.65, 5.815, 6.739], [4.055, 0.388, 8.175], [0.745, 3.134, 7.597], [3.949, 0.53, 10.745], [4.338, 6.492, 22.007], [7.208, 4.378, 16.586], [4.26, 0.038, 18.06], [7.991, 5.48, 18.158], [4.337, 2.608, 23.48], [5.975, 7.89, 19.418], [2.587, 3.904, 23.11], [5.974, 7.461, 16.17], [0.838, 2.609, 23.482], [6.089, 9.155, 23.108], [9.588, 0.126, 21.722], [6.087, 2.655, 21.526], [5.965, 6.269, 18.074], [4.34, 7.86, 23.478], [4.337, 10.301, 23.532], [0.794, 9.26, 19.102], [2.586, 2.654, 21.525], [0.884, 5.769, 17.831], [2.588, 9.155, 23.108], [2.862, 9.052, 17.46], [6.085, 3.904, 23.11], [9.428, 2.64, 19.318], [4.294, 9.214, 19.642], [9.517, 6.927, 17.896], [2.588, 0.127, 21.718], [6.084, 2.179, 15.442], [7.836, 6.491, 22.008], [9.591, 7.905, 21.521], [8.009, 9.271, 19.154], [0.814, 2.039, 19.934], [9.588, 9.152, 23.109], [-0.626, 4.411, 18.346], [2.589, 5.377, 21.721], [2.426, 1.053, 18.192], [7.838, 1.418, 19.924], [0.837, 6.491, 22.006], [8.861, 9.358, 16.381], [7.796, 6.812, 16.18], [6.074, 0.897, 18.013], [7.838, 7.86, 23.479], [7.837, 10.301, 23.537], [6.143, 2.578, 19.319], [2.184, 4.351, 18.629], [4.016, 0.611, 16.018], [9.588, 2.652, 21.528], [7.99, 0.218, 17.731], [9.614, 8.156, 19.5], [2.716, 2.642, 19.432], [5.527, 8.901, 14.972], [4.339, 1.241, 22.007], [2.589, 7.904, 21.523], [0.837, 5.05, 23.533], [4.337, 5.051, 23.534], [4.143, 5.084, 18.064], [0.838, 1.241, 22.009], [7.839, 2.61, 23.482], [7.956, 2.359, 17.656], [4.612, 3.965, 19.63], [7.834, 5.05, 23.536], [6.086, 5.377, 21.72], [0.869, 6.748, 19.78], [6.091, 7.905, 21.522], [0.837, 7.859, 23.477], [6.09, 0.129, 21.72], [0.838, 10.3, 23.535], [2.658, 8.01, 19.334], [9.587, 3.905, 23.112], [0.692, 7.326, 16.29], [4.288, 6.703, 19.88], [7.839, 6.792, 19.859], [7.84, 1.242, 22.011], [9.585, 5.377, 21.722], [0.95, 0.132, 17.932], [7.581, 4.038, 19.493], [0.814, 10.093, 16.208], [4.308, 3.164, 17.299], [7.698, 2.845, 15.755], [-0.618, 0.916, 18.164], [-0.661, -0.044, 15.252], [2.774, 6.621, 17.85], [5.805, 8.845, 17.631], [4.75, 5.834, 15.767], [4.198, 9.971, 14.655], [7.849, 3.47, 14.006], [1.819, 8.638, 16.085], [8.688, 1.238, 15.608], [9.665, 3.77, 15.658], [3.395, 6.185, 13.566], [1.65, 4.814, 16.087], [4.381, 1.404, 19.832], [4.4, 8.516, 12.722], [4.315, 2.368, 15.706], [1.328, 2.069, 15.335], [0.806, 3.679, 15.007], [9.372, 7.649, 16.048]]}, "run_times": ["melt and quench of 2 cells with the learned potential PET-MAD, 64 runs (167 atoms): 2,477 to 5,431 s each on 4 vCPUs (AMD EPYC, Intel Xeon).", "r²SCAN relaxation, 128 runs (167 atoms): 90 to 1,024 s each on 16 vCPUs (AMD EPYC, Intel Xeon).", "HSE06 single point, 4 runs (167 atoms): 403 to 511 s each on 16 vCPUs (AMD EPYC)."]}